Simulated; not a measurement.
{"formula": "C10H8F2O2", "space_group": "P-1", "property": "electric field gradients and quadrupole couplings", "method": {"name": "r²SCAN+rVV10", "program": "dft", "known_error": "In our tests on 74 crystals, 83 quadrupole couplings of various elements lay typically 10% from the measured ones, and within 25% four times in five, though small ones can be far off."}, "notes": ["The gradients are for atoms at rest. Vzz is the tensor's principal value of largest size. A coupling is the size of eQVzz/h, for the isotope's tabulated quadrupole moment Q (Stone, IAEA, INDC(NDS)-0833, 2021). A site's number counts its element's sites in the structure's order.", "Our tests had no ²H. Where water or a CH₃, NH₃ or NH₄ group turns, a measured coupling is an average, and can be far smaller.", "The remaining notes are on the crystal's structure and ground state.", "In a crystal of molecules, the gap in r²SCAN+rVV10 was typically 35 to 45% narrower than by G₀W₀ in our tests."], "caution": "Some of these results are doubtful; see the notes after them.", "values": {"sites": {"C1": {"Vzz_1e21_V_per_m2": 0.9, "asymmetry": 0.8}, "C2": {"Vzz_1e21_V_per_m2": 0.34, "asymmetry": 0.83}, "C3": {"Vzz_1e21_V_per_m2": -0.73, "asymmetry": 0.76}, "C4": {"Vzz_1e21_V_per_m2": 4.85, "asymmetry": 0.06}, "C5": {"Vzz_1e21_V_per_m2": -3.56, "asymmetry": 0.94}, "C6": {"Vzz_1e21_V_per_m2": 4.9, "asymmetry": 0.09}, "C7": {"Vzz_1e21_V_per_m2": -0.64, "asymmetry": 0.16}, "C8": {"Vzz_1e21_V_per_m2": -0.8, "asymmetry": 0.29}, "C9": {"Vzz_1e21_V_per_m2": -0.63, "asymmetry": 0.46}, "C10": {"Vzz_1e21_V_per_m2": 5.0, "asymmetry": 0.1}, "H1": {"Vzz_1e21_V_per_m2": 2.86, "asymmetry": 0.02, "isotope": "2H", "quadrupole_coupling_size_MHz": 0.198, "highest_NQR_line_MHz": 0.149}, "H2": {"Vzz_1e21_V_per_m2": 2.93, "asymmetry": 0.01, "isotope": "2H", "quadrupole_coupling_size_MHz": 0.202, "highest_NQR_line_MHz": 0.152}, "H3": {"Vzz_1e21_V_per_m2": 2.88, "asymmetry": 0.01, "isotope": "2H", "quadrupole_coupling_size_MHz": 0.199, "highest_NQR_line_MHz": 0.149}, "H4": {"Vzz_1e21_V_per_m2": 2.85, "asymmetry": 0.01, "isotope": "2H", "quadrupole_coupling_size_MHz": 0.197, "highest_NQR_line_MHz": 0.148}, "H5": {"Vzz_1e21_V_per_m2": 2.8, "asymmetry": 0.01, "isotope": "2H", "quadrupole_coupling_size_MHz": 0.194, "highest_NQR_line_MHz": 0.146}, "H6": {"Vzz_1e21_V_per_m2": 2.76, "asymmetry": 0.09, "isotope": "2H", "quadrupole_coupling_size_MHz": 0.191, "highest_NQR_line_MHz": 0.147}, "H7": {"Vzz_1e21_V_per_m2": 2.67, "asymmetry": 0.09, "isotope": "2H", "quadrupole_coupling_size_MHz": 0.185, "highest_NQR_line_MHz": 0.143}, "H8": {"Vzz_1e21_V_per_m2": 2.78, "asymmetry": 0.09, "isotope": "2H", "quadrupole_coupling_size_MHz": 0.192, "highest_NQR_line_MHz": 0.148}, "O1": {"Vzz_1e21_V_per_m2": -14.6, "asymmetry": 0.04, "Vzz_axis": "at 89° to its shortest bond (to C)", "isotope": "17O", "quadrupole_coupling_size_MHz": 9.06, "highest_NQR_line_MHz": 2.72}, "O2": {"Vzz_1e21_V_per_m2": 15.6, "asymmetry": 0.42, "Vzz_axis": "at 35° to its shortest bond (to C)", "isotope": "17O", "quadrupole_coupling_size_MHz": 9.68, "highest_NQR_line_MHz": 2.81}, "F1": {"Vzz_1e21_V_per_m2": 27.1, "asymmetry": 0.02}, "F2": {"Vzz_1e21_V_per_m2": 27.1, "asymmetry": 0.03}}}, "structure": {"cell": {"a": 5.961, "b": 6.273, "c": 10.493, "alpha": 93.58, "beta": 101.73, "gamma": 92.96}, "sites": [["C", "2i", 0.0369, 0.4262, 0.287], ["C", "2i", 0.0241, 0.2336, 0.1802], ["C", "2i", 0.0595, 0.9227, 0.7254], ["C", "2i", 0.0427, 0.7325, 0.621], ["C", "2i", 0.0862, 0.7522, 0.9577], ["C", "2i", 0.2131, 0.2236, 0.4352], ["C", "2i", 0.1975, 0.0334, 0.3308], ["C", "2i", 0.2939, 0.3826, 0.3429], ["C", "2i", 0.2791, 0.1918, 0.2368], ["C", "2i", 0.4372, 0.6902, 0.0961], ["H", "2i", 0.0282, 0.4183, 0.7335], ["H", "2i", 0.2003, 0.0435, 0.7544], ["H", "2i", 0.2594, 0.8766, 0.3504], ["H", "2i", 0.4331, 0.5054, 0.3706], ["H", "2i", 0.4078, 0.1635, 0.1786], ["H", "2i", 0.3812, 0.53, 0.1165], ["H", "2i", 0.3832, 0.3032, 0.9109], ["H", "2i", 0.4072, 0.8061, 0.1713], ["O", "2i", 0.0111, 0.2522, 0.9512], ["O", "2i", 0.3132, 0.7384, 0.9697], ["F", "2i", 0.2034, 0.6933, 0.5482], ["F", "2i", 0.3073, 0.2146, 0.5645]], "relaxed_in": "r²SCAN+rVV10", "starting_structure": "a measured one from the Crystallography Open Database"}, "ground_state": {"method": "r²SCAN+rVV10", "program": "dft", "energy_above_hull_meV_per_atom": 505, "magnetic_order": "none"}, "notes_on_the_results": {"notes": ["By Löwdin's projections, O1's p orbital along the axis of Vzz holds 1.82 electrons, and the two across it 1.48 each on average; O2's p orbital along the axis of Vzz holds 1.27 electrons, and the two across it 1.71 each on average. These counts move charge from anions to cations, so they compare only between sites with like neighbours, and to about 0.03 electron. In our tests such counts followed large changes of a gradient, but not always those of about 10%.", "Where the asymmetry is near 1, Vzz's sign and axis say little.", "The remaining notes are on the crystal's structure and ground state.", "Its volume ends 7% smaller than in the measured structure from which it began. The calculation leaves out thermal and zero-point expansion."]}, "run_times": {"this_property": ["r²SCAN+rVV10 single point with electric field gradients (44 atoms, 108 k-points): 19 s on 16 vCPUs (AMD EPYC).", "r²SCAN+rVV10 single point (44 atoms, 108 k-points): 24 s on 16 vCPUs (AMD EPYC).", "Together these used 11 vCPU-minutes."]}}